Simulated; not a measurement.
{"formula": "Tl2MnPuCl8", "space_group": "P2/m", "property": "effective masses", "method": {"name": "r²SCAN+U+rVV10 without spin–orbit coupling or phonons, as the bare bands' conductivity masses, averaged over each edge's carriers at 300 K", "program": "The DFT code and BoltzTraP2 26.3.1", "known_error": "We have no test on magnets or on bands as narrow as its electrons', whose masses depend strongly on the functional and the U, and whose real carriers often hop as small polarons."}, "notes": ["A carrier's mass is the harmonic mean over directions.", "The distance to the next band is the least at one k-point, among the states within 0.1 eV of the edge.", "The moments are held in their order, which a real crystal may have lost at 300 K. Another order, even of nearly the same energy, can halve or double a heavy mass.", "Values are capped at 50 mₑ. A heavier mass is only rough, and the interpolation's noise can make it far too light.", "These masses can depend strongly on the U, and with the same U two codes differed by a quarter in one of our tests. Real carriers in such a crystal may hop as small polarons, which are left out.", "In reality an actinide's 5f bands are much changed by spin–orbit coupling and by correlation, which are left out, so the figures for any edge that is made of them are only a rough guide.", "The remaining notes are on the crystal's structure and ground state.", "A partly filled 5f shell has several states in r²SCAN, and a calculation can end in one that is up to 0.1 eV per atom above the lowest, with another gap and another ranking of the magnetic orders.", "r²SCAN puts the filled 5f levels of plutonium too high and the empty ones too low, so the real gap may be much wider than r²SCAN's, as it was by 1.5 to 2 eV in our tests of three dioxides.", "r²SCAN+U+rVV10 can choose the wrong magnetic order, or give one to a crystal that really has none."], "caution": "Some of these results are doubtful; see the notes after them.", "values": {"electron_mass_mₑ": 43, "electron_masses_by_direction_mₑ": {"at 3° from a": 16, "at 3° from the normal to the ab plane": "over 50", "along b": "over 50"}, "electron_density_of_states_mass_mₑ": 13, "effective_density_of_conduction_states_at_300_K_per_cm3": 1.1e+21, "distance_to_the_next_conduction_band_of_its_spin_eV": 0.11, "hole_mass_mₑ": 2.3, "hole_masses_by_direction_mₑ": {"along b": 1.5, "at 13° from a": 1.9, "at 13° from the normal to the ab plane": 9.9}, "hole_density_of_states_mass_mₑ": 2.1, "effective_density_of_valence_states_at_300_K_per_cm3": 7.5e+19, "distance_to_the_next_valence_band_of_its_spin_eV": 0.26}, "structure": {"cell": {"a": 6.083, "b": 7.995, "c": 7.323, "beta": 89.79}, "sites": [["Tl", "2i", 0, 0.2305, 0], ["Mn", "1g", 0.5, 0, 0.5], ["Pu", "1h", 0.5, 0.5, 0.5], ["Cl", "2m", 0.309, 0, 0.2149], ["Cl", "2n", 0.2951, 0.5, 0.1925], ["Cl", "4o", 0.2527, 0.253, 0.6188]], "relaxed_in": "r²SCAN+U+rVV10 (U = 1.7 eV on Mn)", "starting_structure": "a calculated one from the Alexandria database"}, "ground_state": {"method": "r²SCAN+U+rVV10", "program": "dft", "energy_above_hull_meV_per_atom": 80, "magnetic_order": "antiferromagnetic"}, "notes_on_the_results": {"notes": ["Electrons: 15.6 mₑ at 3° from a, 270 at 3° from the normal to the ab plane and 470 along b, with a harmonic mean of 42.8. Their density-of-states mass, with all bands and valleys, is 12.6 mₑ. At the edge's own wavevector, the next band of its spin lies 0.19 eV higher. Among the states within 0.1 eV of the edge, that vertical distance falls to about 0.11 eV.", "The gap of these bands, 0.39 eV, is well under HSE06's, 1.20, so their edges may be other states than the real ones, or have other shapes.", "The real crystal may be a metal, without these band edges.", "The magnetic cell is twice as large as the crystal's primitive cell. That folds the bands, so the next band can be the same one, brought from another wavevector.", "The remaining notes are on the crystal's structure and ground state.", "The ground state's moments on plutonium are the spins alone, without the orbital moments that spin–orbit coupling brings. The real moments on plutonium, and their order, may be quite different, or they may vanish."]}, "run_times": {"this_property": ["r²SCAN+U+rVV10 single point with band energies, 5 runs (24 atoms, 60 k-points, spin-polarised): from 1.8 min (bands at 28 k-points) to 9.6 min (bands at 320 k-points) on 16 vCPUs (Intel Xeon), summing to 26 min.", "BoltzTraP2, band interpolation and Boltzmann transport (24 atoms, 10 bands, 248 irreducible k-points): 3 s on 4 vCPUs (AMD EPYC).", "Together these used 6.9 vCPU-hours."]}}